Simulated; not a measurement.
{"formula": "Sr2Pt6SbAs", "space_group": "Pmmn", "property": "plasma frequency and Fermi velocity", "method": {"name": "r²SCAN", "program": "The DFT code and BoltzTraP2 26.3.1", "known_error": "In our tests on 28 metals, its plasma frequencies missed the measured ones by 13% in the median and were mostly too high, most of all in the magnets Fe and FeSn, at 1.7 and 2.6 times the measured."}, "notes": ["BoltzTraP2 interpolated the bands from 1536 irreducible k-points. The sums over the Fermi surface are at 300 K, without spin–orbit coupling. The plasma frequency is Drude's, unscreened. All electrons are taken to have one mean free path λ, which isn't calculated. Correlations that make electrons heavier are left out."], "values": {"plasma_frequency_eV": 3.94, "rms_fermi_velocity_1e5_m_per_s": 5.91, "resistivity_times_mean_free_path_1e-16_ohm_m2": 21.0, "lowest_plasma_frequency_eV": 3.21, "highest_plasma_frequency_eV": 4.36, "resistivity_times_mean_free_path_along_best_axis_1e-16_ohm_m2": 18.1, "resistivity_times_mean_free_path_along_worst_axis_1e-16_ohm_m2": 23.8}, "structure": {"origin_choice": 2, "cell": {"a": 5.641, "b": 8.598, "c": 8.77}, "sites": [["Sr", "4e", 0.25, 0.4998, 0.2247], ["Pt", "4e", 0.25, 0.5038, 0.6053], ["Pt", "4f", 0.0011, 0.25, 0.5031], ["Pt", "4f", 0.506, 0.25, 0.0168], ["Sb", "2a", 0.25, 0.25, 0.7732], ["As", "2b", 0.25, 0.75, 0.7531]], "relaxed_in": "r²SCAN", "starting_structure": "a calculated one from the Alexandria database"}, "ground_state": {"method": "r²SCAN", "program": "dft", "energy_above_hull_meV_per_atom": 21, "magnetic_order": "none"}, "notes_on_the_results": {"notes": ["The plasma frequency is 4.36 eV along a, 4.17 along c and 3.21 along b, with a root mean square of 3.94. On their own k-mesh, these sums have 0.36 states per eV and atom at the Fermi level.", "The resistivity times λ is 18.1 × 10⁻¹⁶ Ω m² along a, 22.0 along c and 23.8 along b, with a harmonic mean of 21.0."]}, "run_times": {"this_property": ["r²SCAN single point with band energies, 11 runs (20 atoms, 120 k-points): from 15 s (bands at 45 k-points) to 2.0 min (bands at 594 k-points) on 16 vCPUs, summing to 13 min.", "BoltzTraP2, band interpolation and Boltzmann transport, 5 runs (20 atoms, 12 bands): from 5 s (45 irreducible k-points) to 14 s (1,536 irreducible k-points) on 4 vCPUs (AMD EPYC), summing to 38 s.", "Together these used 3.4 vCPU-hours."]}}